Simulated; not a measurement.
{"material": "amorphous SiO₂/largely crystalline HfO₂ with an oxide layer of 50% Dy and 50% Pr", "family": "dipole layers between amorphous silica and largely crystalline hafnia", "design": {"dopant": "Pr", "codopant": "Dy", "share": 50}, "added_cations_1e14_per_cm2": {"Dy": 3.63, "Pr": 3.63}, "method": "Learned potentials made this structure. NEP89 quenched the two films, and PET-MAD relaxed them, and then, with every mass set to 25 u, melted the middle of the stack at 5000 K, held it at 3200 K for 4.5 ps, cooled it to 1400 K in 9 ps and then to 100 K, and relaxed it. r²SCAN in our DFT code at 500 eV (PAW, Γ point, dipole correction) then relaxed it for up to 12 steps, towards 0.12 eV/Å. Atoms tagged 0 stayed where the potentials put them, and those tagged 2 moved as one body. The undoped stacks' and crystalline oxides' values were calculated beforehand in our DFT code, with the same PAW files. A threshold shift is the vacuum step of a blank, which is the same stack with a layer of HfO₂, less this stack's. The learned potential is poor for open 4f shells, so it melted Y in place of Dy, and only the DFT relaxation tells the two apart. There Dy is trivalent, with its 4f electrons held in the core, so their levels are left out of the gap. The learned potential is poor for open 4f shells, so it melted La in place of Pr, and only the DFT relaxation tells the two apart. There Pr is trivalent, with its 4f electrons held in the core, so their levels are left out of the gap.", "check_against_measurements": "This method missed its check: for six elements, differences between mean shifts were 0.32 V off, where 0.25 was allowed and predicting no change gives 0.44. That supports a large change's direction, and not its size. The other quantities are unchecked. Measured with Dy alone, in other stacks: about −0.25 V from a 1 nm cap, of which an unknown share reached the interface (Van Elshocht et al., Journal of Vacuum Science and Technology B 27, 209, 2009). No measured shift was compared for Pr.", "limits": "There is no silicon channel, gate metal or fixed charge, and the layer was put at the interface by hand. The potentials have no explicit long-range electrostatics. PET-MAD's energies favour large dipoles more than r²SCAN's do, so it probably exaggerates differences between layers. The slab's free faces can set its gap. The melt's height is fixed by an assumed volume for each oxide, which the added thickness mostly repeats.", "note": "This is one small glass. Its step scatters from glass to glass by 0.6 to 1.2 V, depending on the layer, so only the mean of many is a prediction. A state's shares are as our DFT code divides it among the atoms, and another division would give other shares.", "caution": "Some of these results are doubtful; see the notes after them.", "zero_of_the_shifts": "The blank only adds HfO₂ to HfO₂, which should shift nothing, yet its vacuum step lies 0.26 ± 0.05 V from that of the stack with no layer, for an unknown cause. So the zero of these shifts is unsure by about that much, and those from the blank were mostly more negative than the measured ones.", "threshold_shift_of_all_cells_V": {"mean": -0.549, "standard_error": 0.068, "cells": 128, "mean_from_the_stack_with_no_layer": -0.284}, "r2SCAN": {"vacuum_step_hafnia_less_silica_eV": -1.097, "slab_gap_eV": 3.859, "highest_filled_state_shares": {"Si": 0.0, "O": 0.95, "Hf": 0.04, "Dy": 0.0, "Pr": 0.0}, "lowest_empty_state_shares": {"Si": 0.0, "O": 0.39, "Hf": 0.61, "Dy": 0.0, "Pr": 0.0}, "threshold_shift_V": -0.377, "largest_force_left_eV_per_angstrom": 0.083, "dopants": {"Dy": {"effective_coordination_number": 5.24, "oxygen_bond_angstrom": 2.263, "share_of_its_oxygens_on_Si": 0.57, "share_of_its_oxygens_on_Hf": 0.38}, "Pr": {"effective_coordination_number": 5.09, "oxygen_bond_angstrom": 2.403, "share_of_its_oxygens_on_Si": 0.45, "share_of_its_oxygens_on_Hf": 0.45}}, "Si_O_Si_bridges": 41, "oxygens_on_one_Si": 14, "O_O_bonds": 0}, "structure_from_the_learned_potentials": {"cell_angstrom": [10.5, 10.5, 29.0], "elements": "Si Si O O O O O Si O O Si O O O Si O O O Si O O Si Si O O O O Si O O O O Si O Si O Si O Si O O O O O Si O Si Si Si O O Si Si O O O O O O Si O O O O O Si O Si Si O Si O O O O Hf O Hf Hf Hf O O O O O O Hf Hf Hf O O O Hf Hf Hf O O O O O Hf O O O O Hf Hf O O Hf O Hf O O O Hf Hf O O O Hf Hf O O Hf O Hf Hf O Hf O Hf O O O O O O O O O O O O O O Dy O O O O O Pr Pr Dy Dy O O O Pr Dy O O Pr", "tags": "00011101010000001100100100011011000111101101111110000000010110110001011022212212211211211212211211212222111122221212121212111122212211111111222211111111111111111111", "positions_angstrom": [[7.484, 8.54, 6.126], [7.099, 0.85, 6.114], [1.597, 6.34, 5.784], [5.605, 0.229, 11.823], [6.256, 2.7, 11.189], [8.646, 7.656, 10.271], [4.735, 9.194, 8.792], [5.554, 5.595, 14.176], [6.748, 2.186, 5.248], [0.39, 8.967, 10.463], [2.865, 2.581, 6.251], [6.34, 3.605, 7.358], [8.898, 7.745, 6.172], [1.711, 3.65, 5.814], [1.023, 4.974, 6.425], [5.766, 0.5, 7.014], [6.579, 1.343, 14.061], [8.093, 3.456, 9.47], [5.43, 6.338, 5.889], [4.28, 2.982, 5.611], [4.284, 1.622, 9.948], [6.027, 9.98, 8.264], [9.657, 0.68, 7.944], [9.189, 2.269, 11.537], [5.428, 6.012, 7.504], [2.886, 7.628, 7.74], [1.308, 4.886, 8.027], [5.719, 0.085, 13.483], [1.758, 5.936, 10.529], [9.919, 5.189, 6.233], [6.576, 0.428, 9.487], [7.821, 4.73, 11.862], [6.574, 5.019, 8.141], [10.076, 2.051, 8.739], [5.82, 3.424, 5.818], [1.788, 0.922, 10.013], [5.704, 1.249, 10.61], [1.953, 10.196, 12.342], [3.945, 7.112, 16.408], [6.456, 7.503, 5.46], [4.139, 10.462, 13.935], [10.438, 4.178, 10.224], [7.07, 8.876, 7.674], [4.431, 4.476, 13.967], [7.115, 3.996, 10.639], [6.154, 4.984, 9.735], [9.487, 2.832, 10.08], [2.59, 0.515, 13.66], [9.803, 8.314, 9.379], [3.097, 2.569, 7.85], [2.08, 8.963, 5.654], [1.762, 10.338, 6.485], [2.645, 7.499, 6.136], [8.332, 1.097, 7.134], [2.472, 10.2, 7.928], [7.482, 9.965, 5.314], [10.321, 6.966, 8.184], [5.578, 6.38, 12.719], [4.007, 6.961, 5.446], [1.352, 4.711, 9.605], [4.542, 6.817, 17.916], [2.395, 1.121, 5.73], [9.379, 9.767, 8.717], [2.434, 3.51, 10.059], [0.201, 0.15, 6.814], [9.241, 6.435, 7.063], [7.943, 5.784, 7.754], [1.678, 9.942, 10.802], [3.154, 8.936, 8.662], [2.801, 8.914, 10.214], [2.834, 2.047, 9.405], [5.884, 4.93, 5.162], [5.567, 4.123, 21.822], [5.569, 7.624, 21.815], [8.094, 0.63, 22.016], [0.28, 7.638, 19.78], [8.091, 7.628, 22.013], [4.31, 0.623, 23.399], [5.284, 0.423, 19.687], [9.56, 4.126, 23.411], [2.84, 7.62, 22.006], [4.168, 5.994, 20.114], [3.595, 0.874, 18.689], [0.32, 0.636, 21.818], [8.997, 5.978, 16.573], [1.43, 5.819, 20.225], [4.312, 4.121, 23.405], [9.922, 4.085, 16.202], [2.646, 9.49, 18.295], [5.6, 2.375, 23.779], [8.726, 7.27, 13.261], [0.316, 4.124, 21.828], [9.56, 7.626, 23.4], [7.962, 5.702, 18.295], [10.423, 4.016, 19.727], [3.161, 2.369, 23.834], [1.472, 9.459, 20.154], [6.079, 2.338, 19.9], [0.352, 9.378, 23.762], [9.016, 0.868, 18.124], [1.728, 9.374, 22.295], [0.318, 7.622, 21.817], [2.844, 0.626, 22.009], [3.161, 9.371, 23.82], [9.483, 6.014, 19.58], [10.432, 0.772, 19.695], [5.307, 4.276, 19.743], [4.192, 9.079, 19.551], [8.41, 5.881, 23.833], [9.564, 0.627, 23.402], [5.571, 0.634, 21.82], [1.724, 2.374, 22.308], [1.174, 0.489, 17.911], [5.6, 9.374, 23.767], [1.124, 4.347, 18.061], [6.976, 5.876, 22.304], [2.395, 2.43, 17.881], [8.092, 4.127, 22.025], [0.93, 2.705, 16.218], [3.162, 5.876, 23.83], [5.51, 7.529, 19.63], [6.979, 9.378, 22.303], [1.382, 2.363, 19.965], [8.779, 9.37, 16.393], [7.99, 9.572, 18.239], [3.65, 2.674, 16.469], [4.309, 7.621, 23.394], [1.724, 5.871, 22.307], [8.413, 9.377, 23.831], [2.709, 5.722, 18.571], [0.35, 5.878, 23.779], [6.976, 2.377, 22.31], [1.511, 0.215, 14.836], [9.384, 2.387, 20.217], [6.703, 9.356, 20.149], [1.66, 7.611, 18.348], [6.77, 5.854, 20.156], [6.333, 0.24, 17.979], [8.961, 3.853, 18.076], [5.136, 6.806, 15.293], [8.412, 2.376, 23.838], [5.6, 5.875, 23.771], [0.352, 2.373, 23.782], [2.84, 4.122, 22.022], [6.949, 4.943, 14.627], [8.766, 2.464, 15.692], [10.341, 0.669, 16.086], [7.128, 7.621, 18.092], [9.803, 4.351, 14.216], [3.566, 3.846, 18.884], [6.54, 9.156, 13.605], [1.88, 5.137, 13.181], [10.283, 5.696, 12.391], [3.555, 5.06, 11.827], [2.623, 3.625, 14.823], [7.181, 7.727, 11.934], [2.835, 5.909, 16.402], [9.495, 9.208, 19.539], [6.359, 4.454, 18.022], [7.775, 7.603, 15.282], [7.959, 3.07, 13.534], [2.699, 2.099, 13.336], [3.429, 8.647, 16.59], [7.06, 2.341, 17.29]]}, "structure_after_r2SCAN": {"cell_angstrom": [10.5, 10.5, 29.0], "elements": "Si Si O O O O O Si O O Si O O O Si O O O Si O O Si Si O O O O Si O O O O Si O Si O Si O Si O O O O O Si O Si Si Si O O Si Si O O O O O O Si O O O O O Si O Si Si O Si O O O O Hf O Hf Hf Hf O O O O O O Hf Hf Hf O O O Hf Hf Hf O O O O O Hf O O O O Hf Hf O O Hf O Hf O O O Hf Hf O O O Hf Hf O O Hf O Hf Hf O Hf O Hf O O O O O O O O O O O O O O Dy O O O O O Pr Pr Dy Dy O O O Pr Dy O O Pr", "tags": "00011101010000001100100100011011000111101101111110000000010110110001011022212212211211211212211211212222111122221212121212111122212211111111222211111111111111111111", "positions_angstrom": [[7.484, 8.54, 6.126], [7.099, 0.85, 6.114], [1.597, 6.34, 5.784], [5.698, 0.235, 11.882], [6.355, 2.665, 11.217], [8.694, 7.658, 10.241], [4.735, 9.194, 8.792], [5.607, 5.447, 13.822], [6.748, 2.186, 5.248], [0.437, 9.008, 10.348], [2.865, 2.581, 6.251], [6.34, 3.605, 7.358], [8.898, 7.745, 6.172], [1.711, 3.65, 5.814], [1.023, 4.974, 6.425], [5.766, 0.5, 7.014], [6.497, 1.322, 14.224], [8.104, 3.406, 9.439], [5.43, 6.338, 5.889], [4.28, 2.982, 5.611], [4.355, 1.664, 9.961], [6.027, 9.98, 8.264], [9.657, 0.68, 7.944], [9.195, 2.101, 11.483], [5.428, 6.012, 7.504], [2.886, 7.628, 7.74], [1.308, 4.886, 8.027], [5.712, 0.058, 13.554], [1.565, 6.042, 10.405], [9.919, 5.189, 6.233], [6.584, 0.381, 9.516], [7.965, 4.665, 11.77], [6.574, 5.019, 8.141], [10.076, 2.051, 8.739], [5.82, 3.424, 5.818], [1.88, 0.957, 10.052], [5.752, 1.241, 10.644], [1.954, 10.019, 12.33], [3.905, 6.861, 16.056], [6.456, 7.503, 5.46], [4.136, 10.37, 13.92], [10.459, 4.092, 10.256], [7.07, 8.876, 7.674], [4.453, 4.404, 13.424], [7.144, 3.975, 10.607], [6.157, 4.95, 9.728], [9.479, 2.776, 10.078], [2.568, 0.351, 13.645], [9.829, 8.313, 9.329], [3.097, 2.569, 7.85], [2.08, 8.963, 5.654], [1.762, 10.338, 6.485], [2.645, 7.499, 6.136], [8.332, 1.097, 7.134], [2.472, 10.2, 7.928], [7.482, 9.965, 5.314], [10.321, 6.966, 8.184], [5.733, 6.43, 12.483], [4.007, 6.961, 5.446], [1.318, 4.699, 9.597], [4.494, 6.545, 17.553], [2.395, 1.121, 5.73], [9.353, 9.761, 8.684], [2.519, 3.617, 10.061], [0.201, 0.15, 6.814], [9.241, 6.435, 7.063], [7.943, 5.784, 7.754], [1.712, 9.943, 10.775], [3.154, 8.936, 8.662], [2.841, 8.885, 10.222], [2.902, 2.117, 9.443], [5.884, 4.93, 5.162], [5.508, 3.846, 21.435], [5.51, 7.346, 21.429], [8.035, 0.353, 21.63], [0.214, 7.366, 19.4], [8.032, 7.351, 21.626], [4.251, 0.346, 23.013], [5.223, 0.16, 19.273], [9.501, 3.849, 23.025], [2.781, 7.343, 21.62], [4.11, 5.726, 19.74], [3.553, 0.602, 18.232], [0.26, 0.359, 21.431], [8.978, 5.753, 16.296], [1.382, 5.557, 19.845], [4.252, 3.844, 23.018], [9.989, 3.879, 15.983], [2.567, 9.23, 17.9], [5.541, 2.098, 23.392], [8.717, 7.298, 13.118], [0.257, 3.846, 21.442], [9.501, 7.349, 23.014], [7.91, 5.409, 17.97], [10.372, 3.745, 19.368], [3.102, 2.092, 23.447], [1.435, 9.165, 19.774], [5.991, 2.061, 19.519], [0.293, 9.101, 23.376], [8.932, 0.63, 17.789], [1.669, 9.097, 21.908], [0.259, 7.345, 21.431], [2.785, 0.349, 21.622], [3.102, 9.094, 23.434], [9.418, 5.747, 19.262], [10.373, 0.516, 19.334], [5.249, 3.988, 19.342], [4.134, 8.817, 19.133], [8.351, 5.604, 23.446], [9.504, 0.35, 23.016], [5.512, 0.356, 21.433], [1.665, 2.096, 21.921], [1.09, 0.225, 17.589], [5.54, 9.097, 23.38], [1.038, 4.155, 17.656], [6.917, 5.599, 21.918], [2.393, 2.173, 17.456], [8.033, 3.85, 21.638], [0.966, 2.458, 15.873], [3.102, 5.599, 23.444], [5.447, 7.265, 19.252], [6.92, 9.101, 21.917], [1.328, 2.119, 19.551], [8.779, 9.111, 16.119], [7.938, 9.345, 17.922], [3.685, 2.55, 16.099], [4.25, 7.344, 23.008], [1.665, 5.594, 21.92], [8.354, 9.1, 23.444], [2.66, 5.474, 18.21], [0.291, 5.601, 23.392], [6.917, 2.1, 21.923], [1.554, -0.093, 14.808], [9.348, 2.125, 19.893], [6.639, 9.1, 19.759], [1.58, 7.341, 17.951], [6.699, 5.574, 19.771], [6.27, -0.01, 17.575], [8.918, 3.592, 17.753], [5.134, 6.584, 14.98], [8.353, 2.099, 23.452], [5.541, 5.598, 23.385], [0.293, 2.096, 23.395], [2.781, 3.845, 21.636], [6.938, 4.749, 14.362], [8.828, 2.262, 15.381], [10.249, 0.434, 15.812], [7.079, 7.359, 17.725], [9.871, 4.224, 13.998], [3.479, 3.593, 18.523], [6.567, 9.161, 13.66], [1.912, 5.319, 13.045], [10.239, 5.735, 12.28], [3.512, 5.594, 11.617], [2.647, 3.61, 14.481], [7.219, 7.973, 11.86], [2.816, 5.643, 16.016], [9.441, 8.953, 19.207], [6.304, 4.161, 17.634], [7.681, 7.373, 15.134], [8.065, 2.967, 13.352], [2.567, 1.903, 13.246], [3.387, 8.384, 16.218], [6.918, 2.07, 16.734]]}, "notes_on_the_results": {"known_limit": "Where our DFT code holds a lanthanide's 4f shell in the core, it uses pslibrary's PAW files with an added f projector. That projector was set by agreement with VASP, so a repeat in VASP isn't wholly independent. "}, "run_times": ["melt and quench of 2 cells with the learned potential PET-MAD, 64 runs (164 atoms): 3,172 to 6,674 s each on 4 vCPUs (AMD EPYC, Intel Xeon).", "r²SCAN relaxation in our DFT code, 128 runs (164 atoms): 151 to 1,107 s each on 16 vCPUs (AMD EPYC, Intel Xeon).", "HSE06 single point in our DFT code, 4 runs (164 atoms): 592 to 872 s each on 16 vCPUs (AMD EPYC, Intel Xeon)."]}